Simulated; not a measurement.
{"formula": "Bi12GeO20", "space_group": "I23", "property": "relaxed structure and ground state", "method": {"name": "revPBE+D3", "program": "dft", "in_general": "The crystal is relaxed with density functional theory in a plane-wave PAW code, using revPBE+D3, with spin. That is revPBE, a GGA functional, with the D3(BJ) correction for dispersion forces. DFT starts from a learned potential's guess (PET-MAD or PET-OMat) where that lies near the starting structure, and from the starting structure too where the guess goes far. A few collinear magnetic orders are tried wherever a moment survives, and the relaxation keeps the starting symmetry unless such an order lowers it. All this is at 0 K, for perfectly ordered crystals, without zero-point energy, spin–orbit coupling or a Hubbard U.", "caveats": ["Spin–orbit coupling, which is left out, may narrow this gap. In our tests on 266 insulators with bismuth, pooled over methods from PBE and r²SCAN to hybrids and G₀W₀, it took 0.45 eV off the gap in the median, and up to 1.7."]}, "structure": {"cell": {"a": 10.155}, "sites": [["Bi", "24f", 0.0145, 0.1747, 0.6805], ["Ge", "2a", 0, 0, 0], ["O", "8c", 0.1017, 0.1017, 0.1017], ["O", "8c", 0.305, 0.305, 0.305], ["O", "24f", 0.0127, 0.3665, 0.2449]], "relaxed_in": "revPBE+D3", "starting_structure": "a measured one from the Crystallography Open Database", "before_relaxation": {"space_group": "I23", "cell": {"a": 10.145}, "sites": [["Bi", "24f", 0.0157, 0.1759, 0.6816], ["Ge", "2a", 0, 0, 0], ["O", "8c", 0.0977, 0.0977, 0.0977], ["O", "8c", 0.3019, 0.3019, 0.3019], ["O", "24f", 0.0145, 0.3655, 0.2477]]}}, "values": {"volume_Å3_per_atom": 15.87, "density_g_per_cm3": 9.2, "formation_energy_eV_per_atom": -1.273, "band_gap_eV": 2.46, "least_direct_gap_eV": 2.79, "magnetic_order": "none"}, "measured": ["Measured at an unlisted temperature: a = 10.145 Å (Abrahams et al., Journal of Chemical Physics 47, 4034, 1967; COD 1534137). The relaxed volume is 0.3% larger. In the measured cell, the relaxed fractional coordinates put every atom within 0.07 Å of its measured place. One Ge atom's 4 nearest O in the measured crystal lie at a mean of 1.72 Å, and in the relaxed one the same atoms lie at a mean of 1.79 Å. Either the calculation or the measurement may be at fault, since published coordinates are often much less sure than the cell."], "notes_on_the_results": {"notes": ["Relaxed Bi₁₂GeO₂₀: space group I23, 33 atoms in the primitive cell, 15.87 Å³ per atom, 9.20 g/cm³", "Neighbours: Bi has 5 O (3 at 2.11 to 2.24 and 2 at 2.60 to 2.61 Å) [2 more O at 3.05 to 3.14 Å]. Ge has 4 O at 1.79 Å [GeO₄ tetrahedron]. O1 has 1 Ge at 1.79 Å and 3 Bi at 2.61 Å. O2 has 3 Bi at 2.24 Å. O3 has 3 Bi (1 at 2.11, 1 at 2.24 and 1 at 2.60 Å, the nearest two 118° apart). The shortest Bi–Bi distance is 3.56 Å and Bi–Ge 3.70 Å.", "Formation energy: −1.273 eV per atom, from rhombohedral Bi (space group R-3m), Ge (space group Fd-3m) and O₂ molecules.", "Magnetism: no moments survive from a start with parallel spins.", "Band gap (revPBE+D3): 2.46 eV, indirect, from Γ to H. The least direct gap is 2.79 eV, at a point near k = (0.6, 0.07, 0). Spin–orbit coupling, which is left out, may narrow this gap. In our tests on 266 insulators with bismuth, pooled over methods from PBE and r²SCAN to hybrids and G₀W₀, it took 0.45 eV off the gap in the median, and up to 1.7. Here k is in the reciprocal axes of the conventional cell."]}, "run_times": {"this_calculation": ["revPBE+D3 single point (33 atoms, 3×3×3 k-mesh, spin-polarised): 56 s on 4 vCPUs (Intel Xeon).", "revPBE+D3 relaxation (33 atoms, 3×3×3 k-mesh, 9 steps): 4.1 min on 4 vCPUs (AMD EPYC).", "revPBE+D3 relaxation (33 atoms, 5×5×5 k-mesh, 2 steps): 36 s on 16 vCPUs (AMD EPYC).", "revPBE+D3 single point with band energies, 2 runs (33 atoms, 3×3×3 k-mesh): 18 s (bands at 25 k-points) and 26 s (bands at 37 k-points) on 16 vCPUs (AMD EPYC).", "revPBE+D3 single point with band energies (33 atoms, 3×3×3 k-mesh, bands at 19 k-points): 56 s on 4 vCPUs (AMD EPYC).", "s-dftd3, D3 dispersion energies at several volumes (33 atoms): 1 s on 4 vCPUs (AMD EPYC).", "Together these used 45 vCPU-minutes."]}}